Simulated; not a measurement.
{"formula": "SrPt4As6", "space_group": "C2/c", "property": "Seebeck coefficient against doping and temperature", "of": {"carriers": "electrons"}, "method": {"name": "Boltzmann equation at a constant relaxation time, on r²SCAN's bands with spin–orbit coupling", "program": "The DFT code and BoltzTraP2 26.3.1", "known_error": "In our tests on 18 doped crystals with gaps under 1 eV in r²SCAN, it missed 76 measured coefficients by 24 μV/K in the median, and nine in ten by under 100. Our checks add no k-points between the lines that a note describes, so a value can occasionally be off by several times what they show, above all where many bands cross near an edge, as in a supercell."}, "notes": ["The undoped values hang on the gap, and the coefficient above all on the assumption that electrons and holes have the same relaxation time. At 300 K they hold only for a perfect crystal, since a real one's defects can outnumber so few carriers.", "Each mass is that of one parabolic band with as many electrons and the same conductivity or Seebeck coefficient. Those are of the electrons alone, and count the undoped crystal's own among them.", "The values without an axis are for grains of all orientations side by side. In so low a symmetry the axes are the conductivity's principal ones, which are found anew at each doping and temperature.", "While one sign of carrier conducts, the coefficient depends on how the relaxation time changes with energy, and not on its length. The second set of values has scattering in proportion to the density of states, which in doped crystals missed measurements by more, nearly always falling short, and sometimes had the wrong sign.", "The highest power factor is sought among the dopings of 10¹⁷ to 10²¹ per cm³ that give the coefficient the carriers' own sign, and leave the Fermi level within 0.5 eV of the gap.", "Doping only moves the Fermi level in the static crystal's bands, which is crude at 10²¹ per cm³. Phonon drag and polarons are left out, and whether the crystal can be so doped or so heated isn't calculated."], "caution": "Some of these results are doubtful; see the notes after them.", "values": {"net_doping_per_cm3": [1e+18, 1e+19, 1e+20, 1e+21], "seebeck_coefficient_microvolt_per_K": {"300 K": [-420, -230, -79, -26], "600 K": [-133, -284, -141, -45], "900 K": [-70, -140, -181, -62]}, "seebeck_coefficient_with_scattering_by_density_of_states_microvolt_per_K": {"300 K": [-371, -183, -49, 20], "600 K": [-269, -253, -94, 26], "900 K": [-196, -205, -125, 18]}, "seebeck_coefficient_by_axis_microvolt_per_K": {"best conducting": {"300 K": [-415, -224, -74, -27], "600 K": [-278, -294, -134, -47], "900 K": [-188, -221, -179, -63]}, "second": {"300 K": [-423, -232, -79, -21], "600 K": [-60, -273, -140, -36], "900 K": [-1, -84, -175, -52]}, "third": {"300 K": [-435, -246, -93, -30], "600 K": [38, -272, -160, -52], "900 K": [32, -60, -197, -72]}}, "conductivity_over_relaxation_time_1e18_per_ohm_m_s": {"300 K": [0.09, 0.89, 8.0, 51], "600 K": [0.34, 0.88, 7.6, 47], "900 K": [1.7, 1.9, 7.1, 43]}, "conductivity_over_relaxation_time_by_axis_1e18_per_ohm_m_s": {"best conducting": {"300 K": [0.15, 1.5, 12, 71], "600 K": [0.45, 1.4, 12, 67], "900 K": [2.1, 2.6, 11, 61]}, "second": {"300 K": [0.078, 0.77, 7.1, 42], "600 K": [0.34, 0.79, 6.7, 39], "900 K": [1.7, 1.8, 6.2, 35]}, "third": {"300 K": [0.039, 0.4, 4.4, 40], "600 K": [0.24, 0.48, 4.4, 37], "900 K": [1.3, 1.3, 4.4, 33]}}, "undoped_seebeck_coefficient_microvolt_per_K": {"300 K": -120, "600 K": -61, "900 K": -60}, "undoped_seebeck_coefficient_with_scattering_by_density_of_states_microvolt_per_K": {"300 K": -356, "600 K": -246, "900 K": -194}, "undoped_seebeck_coefficient_by_axis_microvolt_per_K": {"best conducting": {"300 K": -426, "600 K": -241, "900 K": -182}, "second": {"300 K": 4, "600 K": 21, "900 K": 9}, "third": {"300 K": 248, "600 K": 122, "900 K": 42}}, "undoped_conductivity_over_relaxation_time_1e18_per_ohm_m_s": {"300 K": 0.0046, "600 K": 0.32, "900 K": 1.7}, "undoped_conductivity_over_relaxation_time_by_axis_1e18_per_ohm_m_s": {"best conducting": {"300 K": 0.0059, "600 K": 0.4, "900 K": 2.0}, "second": {"300 K": 0.0046, "600 K": 0.33, "900 K": 1.7}, "third": {"300 K": 0.0034, "600 K": 0.25, "900 K": 1.3}}, "undoped_carriers_of_each_sign_per_cm3": {"300 K": 3.1e+16, "600 K": 2.4e+18, "900 K": 1.5e+19}, "fermi_level_above_the_conduction_band_bottom_eV": {"300 K": [-0.06, 0.0, 0.12, 0.45], "600 K": [-0.12, -0.05, 0.1, 0.43], "900 K": [-0.11, -0.08, 0.07, 0.41]}, "conductivity_mass_in_electron_masses": {"300 K": [0.31, 0.32, 0.35, 0.56], "600 K": [0.34, 0.35, 0.37, 0.6], "900 K": [0.38, 0.39, 0.41, 0.66]}, "seebeck_mass_in_electron_masses": {"300 K": [0.57, 0.57, 0.59, 0.88], "600 K": [0.59, 0.59, 0.6, 0.76], "900 K": [0.61, 0.62, 0.63, 0.71]}, "highest_power_factor_over_relaxation_time_1e10_W_per_m_K2_s": {"300 K": 5.7, "600 K": 15, "900 K": 26}, "doping_at_that_power_factor_per_cm3": {"300 K": 4e+19, "600 K": 1e+20, "900 K": 2e+20}, "seebeck_coefficient_at_that_power_factor_microvolt_per_K": {"300 K": -137, "600 K": -138, "900 K": -134}, "gap_of_these_bands_eV": 0.32}, "structure": {"cell": {"a": 8.641, "b": 8.371, "c": 12.042, "beta": 90.9}, "sites": [["Sr", "4e", 0, 0.0941, 0.25], ["Pt", "4a", 0, 0, 0], ["Pt", "4b", 0, 0.5, 0], ["Pt", "8f", 0.2158, 0.2099, 0.7503], ["As", "8f", 0.1157, 0.4809, 0.6918], ["As", "8f", 0.1313, 0.2462, 0.9454], ["As", "8f", 0.2484, 0.3709, 0.4436]], "relaxed_in": "r²SCAN", "starting_structure": "a calculated one from the Materials Project"}, "ground_state": {"method": "r²SCAN", "program": "dft", "energy_above_hull_meV_per_atom": 0, "magnetic_order": "none"}, "notes_on_the_results": {"notes": ["The undoped crystal's own electrons and holes change the coefficient by 10 μV/K or more up to 10¹⁹ per cm³ at 600 K and up to 10¹⁹ at 900 K, and the second set's often at heavier doping and lower temperature too. Those values hang on the gap, and on giving electrons and holes the same relaxation time. r²SCAN usually makes a gap too narrow. HSE06 gives these bands a gap of 0.49 eV.", "The bands have a gap of 0.32 eV, against a gap of 0.27 eV without spin–orbit coupling.", "The sums count the calculated bands' states within 1.2 eV of the band edges, with BoltzTraP2's limit on the Fermi function's argument (fd._FD_XMAX) set to 60. For the second set, our script finds the mean squared velocity at each energy in bins of 0.005 meV, on up to eight randomly shifted k-meshes.", "BoltzTraP2 interpolated the bands from 3,658 k-points that symmetry leaves distinct, and misses further points near the edges by about 1 meV. The crystal's lattice planes lie up to 12.0 Å apart, so each k-point near a band edge was put on a line of 16 across the zone, at right angles to those planes. As a check, the sums were repeated with lines of half as many, and with a Fourier series that is smoother from one line to the next, each time with other random shifts. That changes the given tables of Seebeck coefficients and conductivities by 1% or less, with a coefficient's size taken as at least 86 μV/K and at most 500.", "The remaining notes are on the crystal's structure and ground state.", "The ground state's band edges weren't searched for again with spin–orbit coupling, so its gap with that may be too wide.", "In r²SCAN, a gap as narrow as this crystal's is often half the real one, or less."]}, "run_times": {"this_property": ["r²SCAN+SOC single point with band energies, 6 runs (22 atoms, 48 k-points): from 83 s (bands at 30 k-points) to 2.9 min (bands at 98 k-points) on 16 vCPUs, summing to 13 min.", "r²SCAN+SOC single point with band energies, 27 runs (22 atoms, 48 k-points): from 2.2 min to 15 min (both of those: bands at 119 k-points) on 16 vCPUs (Intel Xeon), summing to 2.2 h.", "BoltzTraP2, band interpolation and Boltzmann transport, 3 runs (22 atoms, 13 bands): from 43 s (1,834 irreducible k-points) to 2.1 min (3,658 irreducible k-points) on 4 vCPUs (AMD EPYC), summing to 4.5 min.", "Together these used 39 vCPU-hours."]}}